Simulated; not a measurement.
{"formula": "Sr2Au4Zn3Sn", "space_group": "P-4m2", "property": "optical response and colour of a metal", "method": {"name": "r²SCAN", "program": "dft", "known_error": "In our tests on 21 metals, its reflectance near 633 nm missed the measured one by 4 percentage points in the median, but by 19 to 28 in copper, TiN and AuAl₂, and in an earlier test by 38 in VN."}, "notes": ["The spectrum is that of independent particles, without local fields or spin–orbit coupling. The free electrons' damping isn't calculated, but taken as 0.1 eV. The transitions between bands are smeared by 0.1 eV, and their lifetimes, which would smooth peaks and dips, are left out.", "A reflectance is a flat surface's at normal incidence, and the colour is that of its mirror reflection in daylight. They and ε are means over polarisations. The film is free-standing and has that mean ε, and the sunlight is AM1.5G. The sphere is far smaller than the wavelength, and a value for a range is a mean over photon energy. The dip is the lowest clear local minimum from 390 to 750 nm, and its place is only rough.", "r²SCAN puts the filled d bands of Au too high, so any transitions from them begin too low, in a true metal by some tenths of an eV.", "The lowest plasmon is taken as the first energy at which ε₁ rises through zero with an ε₂ under 2, or under 5 if that zero is sharp. The strongest peak of energy loss can lie far higher. Over 8 eV ε₁ often grazes zero, so the plasmon can be many eV wide, and another zero could have counted. Its energy hasn't been tested against measurement."], "values": {"unscreened_plasma_energy_of_free_electrons_eV": 4.58, "least_unscreened_plasma_energy_over_polarisations_eV": 3.41, "polarisation_of_plasmon_and_onset": "across c", "lowest_plasmon_eV": 9.74, "interband_onset_eV": null, "reflectance_percent": {"450 nm": 73, "550 nm": 71, "633 nm": 71, "650 nm": 71}, "permittivity_at_633_nm": {"ε1": -15, "ε2": 19}, "dip_in_reflectance": {"wavelength_nm": 690, "reflectance_percent": 70}, "interband_ε2": {"0.5 eV": 88, "0.75 eV": 54, "1 eV": 49, "1.25 eV": 36, "1.5 eV": 29, "2 eV": 18, "3 eV": 4.8, "5 eV": 5.1}, "plasmonic_quality_−ε1/ε2_at_633_nm": 0.77, "colour_CIELAB": {"L*": 88, "a*": -1, "b*": -1, "C*": 1}, "sunlight_absorbed_by_an_opaque_piece_percent": 28, "daylight_through_a_10_nm_film_percent": 25, "width_of_hyperbolic_range_eV": 0.0, "absorption_of_a_small_sphere_in_water_um2_per_um3": {"400 to 700 nm": 21, "700 to 1350 nm": 3.8}, "mean_interband_ε2_from_800_to_2500_nm": 47}, "structure": {"cell": {"a": 4.56, "c": 10.631}, "sites": [["Sr", "2g", 0, 0.5, 0.2402], ["Au", "1a", 0, 0, 0], ["Au", "1b", 0.5, 0.5, 0], ["Au", "2g", 0, 0.5, 0.6423], ["Zn", "1c", 0.5, 0.5, 0.5], ["Zn", "2g", 0, 0.5, 0.8809], ["Sn", "1d", 0, 0, 0.5]], "relaxed_in": "r²SCAN", "starting_structure": "a calculated one from the Alexandria database"}, "ground_state": {"method": "r²SCAN", "program": "dft", "energy_above_hull_meV_per_atom": 27, "magnetic_order": "none"}, "notes_on_the_results": {"notes": ["The free electrons' plasma energy is 4.58 eV (5.1 across c and 3.4 along c). The plasmon is given for light polarised across c, where the crystal conducts best. With the transitions between bands, the lowest plasmon lies at 9.74 eV, where that polarisation's ε₁ rises through zero and ε₂, with the free electrons' part, is 1.7.", "Up to 8 eV, the mean ε₂ of the transitions between bands has a local peak of 5.1 at 5.1 eV. For light polarised across c, the ε₂ of the transitions between bands is already over 1 at 0.3 eV, the lowest energy that is looked at, so no onset is given. A clear window, in which it stays under 1 just above the plasmon, is looked for only where the plasmon lies under 5 eV.", "Between 0.5 and 5 eV, a small sphere of it in water absorbs with its most prominent peak at 3.56 eV, where its cross-section for each volume is 101 μm² per μm³ and ε is −3.7 + 3.7i for the polarisation that absorbs most. The sphere's plasmon needs ε₁ near −3.5 and a small ε₂.", "From 3.76 eV to 5.24 eV, ε₁ is negative for one polarisation and positive for another, and that is the widest of several such stretches. But to count as hyperbolic it has to be larger in size than ε₂ in both, and no such range is 0.05 eV wide. Within that stretch it comes nearest at 4.08 eV, where ε is −1.0 + 3.1i across c and 1.2 + 3.8i along c."]}, "run_times": {"this_property": ["r²SCAN single point with independent-particle optics (10 atoms, 256 k-points, 128-point k-mesh for the optics, 149 bands, k·p interpolation between the k-points): 1.9 min on 4 vCPUs (AMD EPYC)."]}}